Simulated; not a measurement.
{"formula": "AgZn2GaO4", "space_group": "I-42m", "property": "point defect", "of": {"defect": "Tb on Ag's site"}, "method": {"name": "HSE06 supercell at one k-point, with the atoms held where r²SCAN left them after a search in PBEsol, and corrected for its size, with the 4f electrons of Tb held in the core, as many as Tb³⁺ has", "program": "VASP 6.6.1, with our DFT code for the band gap and the permittivities, and pydefect 0.10.1 for the correction", "known_error": "This sort of defect wasn't checked systematically, but donors' levels deeper than 0.1 eV were 0.3 eV from measured ones on average, and anion vacancies' 0.5 eV; any level at which the 4f shell of Tb gains or loses an electron is missing, and so is any charge that needs one."}, "notes": ["Charges from +2 to 0 were calculated, in a supercell of 64 atoms whose images lie 9.7 Å apart. There, at one mean-value k-point, away from Γ, VASP relaxed eight defect structures with PBEsol, and then, with r²SCAN, the best at each charge that the defect held. A relaxation stops, often at its first step in the second functional, once it is predicted to gain under 4 meV more in the first or 8 meV in the second, and that gain is counted. One that runs out of steps may have up to 50 meV left. The size correction (after Kumagai and Oba) uses a static permittivity of 9.4 to 10.9 by axis.", "Only the nearest neighbours are listed, so longer bonds may be left out.", "A shallow level's depth isn't the hybrid's own, since the model takes its mass and permittivity from the study in r²SCAN.", "The remaining notes are on the crystal's structure and ground state.", "r²SCAN puts Cu's and Ag's filled d levels too high, so such a compound's gap is typically 0.8 to 1.5 eV too narrow, and can close."], "caution": "Some of these results are doubtful; see the notes after them.", "structure": {"cell": {"a": 4.84, "c": 8.588}, "sites": [["Ag", "2a", 0, 0, 0], ["Zn", "4d", 0, 0.5, 0.25], ["Ga", "2b", 0, 0, 0.5], ["O", "8i", 0.2091, 0.2091, 0.3637]], "relaxed_in": "r²SCAN", "starting_structure": "a calculated one from the Alexandria database"}, "values": {"host_band_gap_eV": 1.65, "stable_charges": [2, 1, 0], "further_charges_may_be_stable": true, "transition_levels": [{"charges": "+2/+1", "above_valence_band_eV": 1.53, "below_conduction_band_eV": 0.11, "kind": "shallow donor"}, {"charges": "+1/0", "above_valence_band_eV": 1.62, "below_conduction_band_eV": 0.03, "kind": "shallow donor"}]}, "ground_state": {"method": "r²SCAN", "program": "our DFT code", "energy_above_hull_meV_per_atom": 79, "magnetic_order": "none"}, "notes_on_the_results": {"notes": ["VASP then ran HSE06 on two of the defect's structures and on the perfect cell, with the atoms held. Those are the states that were stable in r²SCAN or might become so, and the hybrid hasn't tested any other charge. The valence-band top is the perfect cell's highest level, moved by r²SCAN's step from its k-point to the true top, and the gap of 1.6 eV is HSE06's by our DFT code.", "As the Fermi level rises through the gap, the defect's charge goes from +2 to +1, then 0. (+2/+1) is shallow: no deeper state of its electron was found, and a hydrogen-like model with a calculated band mass of 0.19 free-electron masses binds it by roughly 0.11 eV. (+1/0) is shallow: no deeper state of its electron was found, and a hydrogen-like model with a calculated band mass of 0.19 free-electron masses binds it by roughly 0.027 eV. No negative state was found to be stable in the gap.", "Counting from the valence-band top, the study from r²SCAN's energies, in the same gap, has (+2/+1) shallow, about 0.11 eV from the conduction-band bottom by a hydrogen-like model; (+1/0) shallow, about 0.027 eV from the conduction-band bottom by a hydrogen-like model.", "At a charge of +2, it has 4 O at 2.18 Å, where Ag had 4 O at 2.31 Å.", "In HSE06 some of the charge is in a band at a charge of +1, so that state is left out.", "The 4f electrons of Tb are held in the core, so any band edge, level or trapping that they would bring is left out. No run was made at a negative charge, since the search stops where PBEsol shows no level of the defect's own for more electrons, so such a state isn't ruled out.", "These further numbers aren't settled. A state at a charge of +1 isn't counted, since some of the charge is in a band. If it is counted, then by HSE06's own states, at +2 and +1, (+2/+1) lies 0.31 eV inside the conduction band. The energy of so spread an electron depends on the cell. At its one k-point, the perfect crystal's lowest empty level lies 0.93 eV above the conduction-band bottom, and the electron gains up to 0.16 eV by exchange with itself."]}, "run_times": {"this_property": ["Our DFT code, r²SCAN single point (8 atoms, 5×5×5 k-mesh): 4 s on 4 vCPUs (AMD EPYC 9R45).", "Our DFT code, HSE06 single point (8 atoms, 6×6×6 k-mesh): 22 s on 16 vCPUs (AMD EPYC).", "Our DFT code, r²SCAN single point with band energies (8 atoms, 6×6×6 k-mesh, bands at 4 k-points): 7 s on 4 vCPUs (AMD EPYC).", "Our DFT code, r²SCAN DFPT Γ-point phonons, permittivity and Born charges with their ground state (8 atoms, 432 k-points, 12×12×12 k-mesh for the density and further k-points of its own for the field's response): 2.1 min on 16 vCPUs (AMD EPYC).", "pydefect, finite-size charge corrections, 7 runs: 2 s each on 4 vCPUs (Intel Xeon), summing to 14 s.", "Its runs, timed or not, include those on the perfect crystal, and the semilocal search for the defect's structures."]}}